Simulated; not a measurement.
{"formula": "PbSe", "space_group": "Fm-3m", "property": "an insulator's onset of absorption, refractive index and limiting solar efficiency", "method": {"name": "an absorption spectrum, starting from the crystal as relaxed in r²SCAN+rVV10", "program": "dft", "settings": {"gap": "own", "wavelength": 589, "thickness": 500}, "run_in": "r²SCAN+rVV10", "by_quantity": ["optical gap: r²SCAN+rVV10 with independent particles and r²SCAN+rVV10's gap, where absorption reaches 1 per μm", "birefringence: r²SCAN+rVV10 with independent particles and r²SCAN+rVV10's gap, at long wavelengths; in size", "electronic permittivity: r²SCAN+rVV10 with independent particles and r²SCAN+rVV10's gap", "refractive index: r²SCAN+rVV10 with independent particles and r²SCAN+rVV10's gap, at long wavelengths"], "in_general": "Direct transitions are summed as independent particles, usually on r²SCAN's bands, and all are moved by one shift, to the chosen method's least direct gap. Excitons, local fields, phonons and spin–orbit coupling are left out. Abbe numbers are typically a quarter too high, and absorption near the edge is often only half the measured. The DFT code gives the shifted dielectric function and the gap's transitions, from few k-points, since it interpolates by k·p theory. Our own scripts work out the absorption, indices, Kane energy and a film's limiting efficiency under NREL's ASTM G173 spectrum."}, "notes": ["With Pb, spin–orbit coupling could lower the edge by anything from almost nothing to about 1.2 eV, depending on which states form it, and any change that the coupling has been found to make in this crystal's gap is a guide to how much. If p, d or f levels of Pb form a band edge, spin–orbit coupling mixes them, which can brighten a weak or forbidden transition, though not one that parity forbids."], "structure": {"cell": {"a": 6.14}, "sites": [["Pb", "4a", 0, 0, 0], ["Se", "4b", 0.5, 0.5, 0.5]], "relaxed_in": "r²SCAN+rVV10", "starting_structure": "a measured one from the Crystallography Open Database"}, "values": {"photon_energy_at_which_absorption_reaches_1_per_μm_in_eV": 0.84, "height_of_the_onset_of_absorption_above_the_band_gap_in_eV": 0.27, "Kane_energy_of_the_transition_across_the_least_direct_gap_in_eV": 0.86, "spread_of_the_onset_of_absorption_between_polarisations_in_eV": 0, "absorption_coefficient_at_589_nm_in_per_μm": 26.77, "limiting_solar_efficiency_of_a_film_500_nm_thick_in_%": 15.2, "refractive_index_at_589_nm": 5.53, "refractive_index_at_589_nm_if_that_lies_below_the_direct_gap": null, "long-wave_refractive_index_by_independent_particles": 4.21, "electronic_permittivity_by_independent_particles": 17.71, "birefringence_at_589_nm": 0, "birefringence_at_589_nm_if_that_lies_below_the_direct_gap": null, "long-wave_birefringence_by_independent_particles": 0, "Abbe_number": null}, "notes_on_the_results": {"notes": ["Optical spectrum by independent particles, in the DFT code with r²SCAN+rVV10, without excitons, local fields, phonons or spin–orbit coupling. The least direct gap is the same as in r²SCAN+rVV10, 0.57 eV. That is also its band gap.", "The transition across r²SCAN+rVV10's least direct gap, at L, is weak: its Kane energy 2|p|²/m is 0.86 eV, as a mean over polarisations. The first one at that point whose mean Kane energy is 1 eV or more lies 1.36 eV higher.", "Averaged over polarisations, absorption reaches 1 per μm (10⁴ cm⁻¹) at 0.84 eV, which is 0.27 eV above the band gap of 0.57 eV, and 10 per μm at 1.66 eV. At 589 nm (2.10 eV) it is 27 per μm.", "Up to 8 eV, the mean ε₂ has peaks of 44 at 2.9 eV and 3.8 at 7.4 eV.", "With the ions held, the mean permittivity is 17.71 in the static limit, for a long-wave index of 4.21. At 589 nm the refractive index is 5.53. That photon's energy lies above the direct gap, so the index there is the real part of a complex one, and can change fast with the wavelength. The index rises by 0.6417 from 656 to 486 nm, for an Abbe number of 7.1, which doesn't count, since the crystal absorbs at or near those wavelengths.", "Sunlight (AM1.5G) offers 64.1 mA/cm² above the band gap of 0.57 eV, of which a film 500 nm thick on a mirror, with no reflection at its front, absorbs 55.9. With only the radiative loss of a perfect absorber with that gap, the film's efficiency would be 15.2%."]}, "run_times": {"this_calculation": ["r²SCAN+rVV10 single point with independent-particle optics, 2 runs (2 atoms, 8×8×8 k-mesh): 3 s (1 k-point for the optics, 5 empty bands) and 9 s (12 empty bands) on 4 vCPUs (Intel Xeon)."]}}